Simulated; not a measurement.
{"material": "PdCoO₂ on diamond(110)", "family": "contacts to diamond", "design": {"semiconductor": "diamond", "face": "(110)", "contact": "PdCoO2", "termination": null}, "name": "PdCoO₂ on diamond(110)", "semiconductor": "diamond", "semiconductor_face": "(110)", "contact": "PdCoO2", "contact_structure": "delafossite", "contact_space_group": "R-3m", "spin": "none, so any magnetic order is left out", "terminating_element": null, "segregated_element": null, "method": "Periodic cells of alternating semiconductor and contact, each with two interfaces and its own orientation of the contact, which takes the strain. The learned potential PET-MAD chose each cell's endings and arrangement. Our DFT code then relaxed all but the semiconductor's middle in r²SCAN (PAW, 480 eV). A barrier joins r²SCAN's Fermi level to the bulk's HSE06 band edges through the electrostatic potential in that middle, with spin–orbit coupling in the valence edge. It and the interface energy are means of the cell's two interfaces. The interface energy is against the bulk semiconductor and the strained contact, whose strain energy is the learned potential's, at the chemical potentials given, which are in the middle of any range that is left free, and against the pure element for any added atoms. That with no reservoir has each cell at the potentials that favour it least, of those that the two crystals allow. A relaxation has settled once its forces are under 0.12 eV/Å and the next step promises under 0.03 eV, or once they are under 0.35 eV/Å and two steps have gained under 0.03 eV.", "check_against_measurements": {"summary": "This method failed its comparison with measurements on such contacts. Against published hole barriers of 38 contacts on bare or terminated diamond, it was 0.62 eV off (root mean square), and 0.31 eV too high on average. The difference between two contacts or terminations was 0.66 eV off, which ties with the 0.67 eV of predicting none. Compounds and interface energies are unchecked. That comparison came before terminated faces were made to keep their order, and a rerun of most of those cases was no better. The calculated gap is 5.30 eV, against a measured 5.47 (as quoted by Baumann and Nemanich, Journal of Applied Physics 83, 2072, 1998). So these values are this method's, and aren't known to be a real contact's.", "properties": {}}, "notes": ["with one cell, the barrier is that of the arrangement found, and another search could give a different one", "every interface is clean and at 0 K; the search lets the outer 3 to 4 Å of each crystal mix, which for a reactive metal can take up most or all of the contact, as that may be only 11 Å thick", "the search is short and can miss the lowest arrangement, and the barriers have no image lowering or band bending", "the k-mesh is shifted to leave out the zone's centre, so states at a band's very edge aren't sampled; a negative barrier means that the Fermi level lies in the band, and its size is rough", "VASP supplied the band edges' small steps from the k-mesh to the true extrema, and the spin–orbit shift"], "electron_barrier_eV": 3.46, "hole_barrier_eV": 1.84, "hse06_band_gap_eV": 5.3, "interface_energy_J_per_m2": 3.78, "interface_energy_with_no_reservoir_J_per_m2": 5.39, "values_are": "means over the cells", "cells_without_a_result": 0, "barrier_standard_error_eV": 0.14, "barrier_standard_error_is": "from the 0.14 eV by which such a contact's cells usually scatter", "chemical_potentials_against_the_elements_eV": {"C": 0.0, "Pd": -1.44, "Co": -1.44, "O": -0.72}, "cells": [{"contact_face": "(0001)", "contact_strains_percent": [2.9, 0.8], "area_angstrom2": 35.9, "formula": "C101Co15O30Pd10", "electron_barrier_eV": 3.46, "hole_barrier_eV": 1.84, "interface_energy_J_per_m2": 3.78, "rough_electron_barriers_at_the_semiconductors_upper_and_lower_faces_from_the_field_in_its_middle_eV": [3.54, 3.38], "k_mesh": [6, 4, 1], "largest_force_eV_per_angstrom": 0.293, "relaxation_settled": true, "thickest_mixed_layer_angstrom": 0.0, "contact_atoms": 55, "contact_atoms_over_3.6_angstrom_from_the_semiconductors": 30, "structure_from_the_learned_potential": {"lattice_angstrom": [[-5.035, 0.0, 0.0], [-2.518, -7.121, 0.0], [-0.223, 1.399, 31.348]], "species": ["O", "O", "O", "O", "O", "Co", "Co", "Co", "Co", "Co", "O", "O", "O", "O", "O", "C", "C", "C", "C", "C", "C", "C", "C", "C", "C", "C", "C", "C", "C", "C", "C", "C", "C", "C", "C", "C", "C", "C", "C", "C", "C", "C", "C", "C", "C", "C", "C", "C", "C", "C", "C", "C", "C", "C", "C", "C", "C", "C", "C", "C", "C", "C", "C", "C", "C", "C", "C", "C", "C", "C", "C", "C", "C", "C", "C", "C", "C", "C", "C", "C", "C", "C", "C", "C", "C", "C", "C", "C", "C", "C", "C", "C", "C", "C", "C", "C", "C", "C", "C", "C", "C", "C", "C", "C", "C", "C", "C", "C", "C", "C", "C", "C", "C", "C", "C", "C", "O", "O", "O", "O", "Co", "O", "Co", "Co", "Co", "Co", "O", "O", "O", "O", "O", "Pd", "Pd", "Pd", "Pd", "Pd", "O", "O", "O", "O", "O", "Co", "Co", "Co", "Co", "Co", "O", "O", "O", "O", "O", "Pd", "Pd", "Pd", "Pd", "Pd"], "cartesian_positions_angstrom": [[-6.261, -6.079, -11.275], [-1.08, -0.423, -11.252], [-3.638, -4.618, -11.24], [-6.099, -3.242, -11.198], [-3.574, -1.8, -11.188], [-4.556, -6.05, -10.439], [-4.487, -0.381, -10.299], [-1.879, -1.825, -10.296], [-1.94, -4.644, -10.296], [-4.456, -3.265, -10.257], [-5.327, -4.688, -9.422], [-2.715, -0.424, -9.409], [-3.12, -6.068, -9.285], [-2.679, -3.203, -9.155], [-5.175, -1.799, -9.141], [-5.046, -7.093, -8.073], [-3.637, -6.385, -7.976], [-6.32, -6.418, -7.794], [-2.562, -3.072, -7.773], [-5.06, -1.612, -7.702], [-5.002, -0.133, -7.373], [-3.642, -2.086, -7.068], [-1.411, -2.085, -7.065], [-3.782, -5.259, -6.955], [-6.28, -5.252, -6.938], [-2.517, -0.99, -6.957], [-2.525, -4.371, -6.896], [-5.035, -4.506, -6.837], [-2.521, -7.02, -5.74], [-5.037, -3.582, -5.678], [-3.777, -2.717, -5.663], [-1.268, -2.717, -5.667], [-2.519, -0.016, -5.678], [-3.784, -6.198, -5.645], [-6.292, -6.194, -5.613], [-2.519, -3.607, -5.587], [-5.039, -0.896, -4.473], [-3.783, -1.775, -4.442], [-1.259, -1.775, -4.44], [-2.52, -0.894, -4.422], [-3.784, -5.338, -4.386], [-6.288, -5.338, -4.377], [-2.518, -4.469, -4.367], [-5.036, -4.454, -4.375], [-5.036, -3.561, -3.147], [-6.294, -6.231, -3.147], [-2.518, -3.561, -3.147], [-3.777, -6.231, -3.147], [-2.518, 0.0, -3.147], [-3.777, -2.67, -3.147], [0.0, 0.0, -3.147], [-1.259, -2.67, -3.147], [-3.777, -1.78, -1.888], [-5.036, -4.451, -1.888], [-1.259, -1.78, -1.888], [-2.518, -4.451, -1.888], [-3.777, -5.341, -1.888], [-2.518, -0.89, -1.888], [-6.294, -5.341, -1.888], [-5.036, -0.89, -1.888], [-2.518, 0.0, -0.629], [-3.777, -2.67, -0.629], [0.0, 0.0, -0.629], [-1.259, -2.67, -0.629], [-2.518, -3.561, -0.629], [-3.777, -6.231, -0.629], [-5.036, -3.561, -0.629], [-6.294, -6.231, -0.629], [-3.777, -5.341, 0.629], [-2.518, -0.89, 0.629], [-6.294, -5.341, 0.629], [-5.036, -0.89, 0.629], [-1.259, -1.78, 0.629], [-2.518, -4.451, 0.629], [-3.777, -1.78, 0.629], [-5.036, -4.451, 0.629], [-2.518, -3.561, 1.888], [-3.777, -6.231, 1.888], [-5.036, -3.561, 1.888], [-6.294, -6.231, 1.888], [0.0, 0.0, 1.888], [-1.259, -2.67, 1.888], [-2.518, 0.0, 1.888], [-3.777, -2.67, 1.888], [-1.259, -1.78, 3.147], [-2.518, -4.451, 3.147], [-3.777, -1.78, 3.147], [-5.036, -4.451, 3.147], [-6.294, -5.341, 3.147], [-5.036, -0.89, 3.147], [-3.777, -5.341, 3.147], [-2.518, -0.89, 3.147], [-1.254, -2.683, 4.388], [-5.032, -7.117, 4.39], [-3.778, -6.22, 4.394], [-2.51, -3.57, 4.409], [-3.781, -2.687, 4.402], [-5.042, -3.565, 4.421], [-7.549, -7.113, 4.429], [-6.284, -6.231, 4.436], [-2.509, -0.92, 5.6], [-1.277, -1.785, 5.617], [-3.777, -1.772, 5.647], [-2.519, -4.467, 5.686], [-5.038, -0.908, 5.688], [-3.788, -5.311, 5.684], [-5.052, -4.427, 5.729], [-6.275, -5.337, 5.751], [-3.781, -6.312, 6.748], [-2.412, -0.079, 6.828], [-1.347, -2.602, 6.87], [-3.776, -2.642, 6.881], [-2.559, -3.557, 6.892], [-2.542, -7.065, 6.959], [-5.106, -3.39, 6.972], [-6.197, -6.373, 7.002], [-2.718, -4.328, 8.108], [-3.553, -1.975, 8.133], [-5.138, -3.843, 8.268], [-0.333, -0.421, 8.291], [-1.861, -1.384, 8.305], [-5.895, -6.044, 8.356], [-3.922, -6.081, 9.309], [-6.398, -4.597, 9.353], [-3.806, -3.294, 9.409], [-3.948, -0.381, 9.469], [-2.24, -0.346, 10.186], [-2.123, -3.127, 10.214], [-2.316, -6.008, 10.274], [-4.695, -4.734, 10.319], [-4.624, -1.887, 10.324], [-2.121, -3.217, 12.208], [-4.62, -1.864, 12.262], [-2.166, -0.414, 12.21], [-2.226, -6.08, 12.265], [-4.693, -4.712, 12.29], [-2.147, -3.253, 14.23], [-4.666, -1.836, 14.257], [-2.149, -0.425, 14.224], [-2.155, -6.114, 14.246], [-4.682, -4.685, 14.262], [-2.999, -1.837, 15.187], [-0.484, -0.416, 15.185], [-5.519, -6.122, 15.18], [-3.001, -4.684, 15.174], [-5.52, -3.256, 15.187], [-3.848, -0.415, 16.138], [-3.849, -6.106, 16.115], [-6.367, -4.69, 16.101], [-3.844, -3.261, 16.118], [-1.329, -1.834, 16.131], [-6.421, -4.684, 18.08], [-3.86, -3.24, 18.102], [-1.308, -1.846, 18.123], [-3.817, -0.407, 18.133], [-3.832, -6.135, 18.096]]}, "structure_relaxed_in_r2scan": {"lattice_angstrom": [[-5.035, 0.0, 0.0], [-2.518, -7.121, 0.0], [-0.224, 1.362, 31.382]], "species": ["O", "O", "O", "O", "O", "Co", "Co", "Co", "Co", "Co", "O", "O", "O", "O", "O", "C", "C", "C", "C", "C", "C", "C", "C", "C", "C", "C", "C", "C", "C", "C", "C", "C", "C", "C", "C", "C", "C", "C", "C", "C", "C", "C", "C", "C", "C", "C", "C", "C", "C", "C", "C", "C", "C", "C", "C", "C", "C", "C", "C", "C", "C", "C", "C", "C", "C", "C", "C", "C", "C", "C", "C", "C", "C", "C", "C", "C", "C", "C", "C", "C", "C", "C", "C", "C", "C", "C", "C", "C", "C", "C", "C", "C", "C", "C", "C", "C", "C", "C", "C", "C", "C", "C", "C", "C", "C", "C", "C", "C", "C", "C", "C", "C", "C", "C", "C", "C", "O", "O", "O", "O", "Co", "O", "Co", "Co", "Co", "Co", "O", "O", "O", "O", "O", "Pd", "Pd", "Pd", "Pd", "Pd", "O", "O", "O", "O", "O", "Co", "Co", "Co", "Co", "Co", "O", "O", "O", "O", "O", "Pd", "Pd", "Pd", "Pd", "Pd"], "cartesian_positions_angstrom": [[-6.277, -6.07, -11.29], [-1.096, -0.432, -11.27], [-3.647, -4.606, -11.25], [-6.112, -3.247, -11.222], [-3.594, -1.8, -11.202], [-4.565, -6.046, -10.452], [-4.505, -0.372, -10.308], [-1.894, -1.823, -10.3], [-1.95, -4.639, -10.297], [-4.468, -3.261, -10.26], [-5.34, -4.693, -9.436], [-2.729, -0.418, -9.411], [-3.135, -6.072, -9.285], [-2.687, -3.195, -9.153], [-5.185, -1.784, -9.152], [-5.056, -7.094, -8.066], [-3.649, -6.386, -7.972], [-6.325, -6.391, -7.801], [-2.558, -3.078, -7.764], [-5.061, -1.601, -7.711], [-5.005, -0.122, -7.365], [-3.639, -2.078, -7.075], [-1.405, -2.084, -7.06], [-3.783, -5.27, -6.936], [-6.278, -5.241, -6.929], [-2.51, -0.985, -6.952], [-2.529, -4.373, -6.889], [-5.042, -4.49, -6.835], [-2.517, -7.029, -5.734], [-5.034, -3.578, -5.66], [-3.777, -2.704, -5.664], [-1.265, -2.715, -5.657], [-2.507, -0.012, -5.671], [-3.773, -6.189, -5.645], [-6.281, -6.205, -5.614], [-2.522, -3.598, -5.586], [-5.033, -0.888, -4.47], [-3.78, -1.774, -4.434], [-1.255, -1.771, -4.434], [-2.517, -0.891, -4.417], [-3.786, -5.338, -4.382], [-6.287, -5.332, -4.377], [-2.523, -4.463, -4.37], [-5.037, -4.449, -4.376], [-5.036, -3.561, -3.147], [-6.294, -6.231, -3.147], [-2.518, -3.561, -3.147], [-3.777, -6.231, -3.147], [-2.518, 0.0, -3.147], [-3.777, -2.67, -3.147], [0.0, 0.0, -3.147], [-1.259, -2.67, -3.147], [-3.777, -1.78, -1.888], [-5.036, -4.451, -1.888], [-1.259, -1.78, -1.888], [-2.518, -4.451, -1.888], [-3.777, -5.341, -1.888], [-2.518, -0.89, -1.888], [-6.294, -5.341, -1.888], [-5.036, -0.89, -1.888], [-2.518, 0.0, -0.629], [-3.777, -2.67, -0.629], [0.0, 0.0, -0.629], [-1.259, -2.67, -0.629], [-2.518, -3.561, -0.629], [-3.777, -6.231, -0.629], [-5.036, -3.561, -0.629], [-6.294, -6.231, -0.629], [-3.777, -5.341, 0.629], [-2.518, -0.89, 0.629], [-6.294, -5.341, 0.629], [-5.036, -0.89, 0.629], [-1.259, -1.78, 0.629], [-2.518, -4.451, 0.629], [-3.777, -1.78, 0.629], [-5.036, -4.451, 0.629], [-2.518, -3.561, 1.888], [-3.777, -6.231, 1.888], [-5.036, -3.561, 1.888], [-6.294, -6.231, 1.888], [0.0, 0.0, 1.888], [-1.259, -2.67, 1.888], [-2.518, 0.0, 1.888], [-3.777, -2.67, 1.888], [-1.259, -1.78, 3.147], [-2.518, -4.451, 3.147], [-3.777, -1.78, 3.147], [-5.036, -4.451, 3.147], [-6.294, -5.341, 3.147], [-5.036, -0.89, 3.147], [-3.777, -5.341, 3.147], [-2.518, -0.89, 3.147], [-1.252, -2.676, 4.384], [-5.039, -7.114, 4.387], [-3.784, -6.218, 4.395], [-2.507, -3.572, 4.409], [-3.779, -2.685, 4.411], [-5.044, -3.565, 4.42], [-7.552, -7.109, 4.42], [-6.287, -6.225, 4.432], [-2.5, -0.913, 5.592], [-1.278, -1.785, 5.611], [-3.771, -1.763, 5.652], [-2.514, -4.47, 5.687], [-5.036, -0.903, 5.675], [-3.788, -5.31, 5.685], [-5.05, -4.426, 5.731], [-6.269, -5.342, 5.751], [-3.767, -6.275, 6.79], [-2.401, -0.091, 6.819], [-1.356, -2.59, 6.864], [-3.779, -2.644, 6.89], [-2.565, -3.559, 6.889], [-2.528, -7.064, 6.934], [-5.118, -3.382, 6.983], [-6.179, -6.38, 6.994], [-2.72, -4.344, 8.086], [-3.524, -1.996, 8.157], [-5.17, -3.804, 8.292], [-0.316, -0.461, 8.249], [-1.839, -1.386, 8.279], [-5.874, -6.056, 8.377], [-4.008, -6.122, 9.277], [-6.427, -4.613, 9.368], [-3.809, -3.319, 9.424], [-3.973, -0.423, 9.45], [-2.272, -0.397, 10.199], [-2.148, -3.159, 10.248], [-2.365, -6.059, 10.239], [-4.722, -4.781, 10.318], [-4.672, -1.92, 10.317], [-2.165, -3.266, 12.223], [-4.646, -1.906, 12.254], [-2.213, -0.448, 12.21], [-2.27, -6.117, 12.247], [-4.714, -4.772, 12.288], [-2.18, -3.299, 14.243], [-4.697, -1.883, 14.258], [-2.187, -0.461, 14.232], [-2.189, -6.154, 14.244], [-4.706, -4.727, 14.264], [-3.03, -1.88, 15.19], [-0.514, -0.459, 15.184], [-5.551, -6.158, 15.184], [-3.031, -4.727, 15.185], [-5.551, -3.301, 15.192], [-3.878, -0.455, 16.134], [-3.88, -6.158, 16.119], [-6.4, -4.732, 16.118], [-3.877, -3.303, 16.13], [-1.359, -1.878, 16.132], [-6.456, -4.719, 18.098], [-3.881, -3.273, 18.12], [-1.326, -1.89, 18.133], [-3.842, -0.441, 18.147], [-3.856, -6.185, 18.11]]}}], "notes_on_the_results": {"notes": ["the search could add or remove atoms at the chemical potentials given, as if from a reservoir, and the interface energy includes what that gained; had the two crystals been their only source, with pure elements left over, the same cells would give 5.39 J/m², or less if those elements reacted in turn"]}, "run_times": ["structure search with the learned potential PET-MAD (156 atoms): 754 s on 16 vCPUs (AMD EPYC).", "r²SCAN relaxation in our DFT code (156 atoms): 1,065 s on 16 vCPUs (Intel Xeon).", "r²SCAN single point in our DFT code (156 atoms): 619 s on 16 vCPUs (Intel Xeon)."]}